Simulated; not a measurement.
{"formula": "MgSn(AsO4)2", "space_group": "C2/m", "property": "dielectric response", "method": {"name": "r²SCAN perturbation theory, at 0 K", "program": "dft", "known_error": "In our tests against measurements, in r²SCAN, electronic permittivities of main-group and closed-shell compounds were typically 4% too high (65 crystals), and static ones under 20 were 4% off (85, mostly measured at room temperature)."}, "notes": ["The indices and the reflectance, at normal incidence, hold well below the gap and above the vibrations, and the polarisability is by Clausius and Mossotti's relation. A single permittivity is a mean over directions, and the single index and the reflectance follow from the mean electronic permittivity. The principal indices are listed lowest first, and the birefringence is their spread.", "Tensors have x along a and y in the plane of a and b, and a Born tensor is that of the atom at its site's listed position, with a row for each direction of the field. An element's sites are numbered in the structure's order.", "The listed frequencies are harmonic, at Γ and transverse, with each degenerate set given once. Stability away from Γ wasn't calculated.", "The values leave out spin–orbit coupling.", "The remaining notes are on the crystal's structure and ground state.", "The gap in r²SCAN is typically 20 to 30% too narrow, by our tests."], "structure": {"cell": {"a": 8.145, "b": 5.498, "c": 6.575, "beta": 91.11}, "sites": [["Mg", "2a", 0, 0, 0], ["Sn", "2c", 0, 0, 0.5], ["As", "4i", 0.35, 0, 0.2505], ["O", "4i", 0.2416, 0, 0.0391], ["O", "4i", 0.246, 0, 0.4702], ["O", "8j", 0.0246, 0.2474, 0.7403]], "relaxed_in": "r²SCAN", "starting_structure": "a calculated one, made by putting other elements into a structure from the Materials Project or the Crystallography Open Database and relaxing it with the learned potential PET-OMat"}, "values": {"static_permittivity": 8.53, "electronic_permittivity": 3.24, "ionic_permittivity": 5.29, "refractive_index": 1.8, "principal_refractive_indices": [1.772, 1.804, 1.826], "birefringence": 0.054, "reflectance_below_the_gap": 0.082, "electronic_polarisability_Å3_per_formula_unit": 15.0, "static_permittivity_tensor": [[6.68, 0, -0.1], [0, 12.1, 0], [-0.1, 0, 6.87]], "electronic_permittivity_tensor": [[3.24, 0, 0.04], [0, 3.34, 0], [0.04, 0, 3.15]], "born_charges_e": [{"site": "Mg", "mean": 2.31, "tensor": [[2.3, 0, -0.4], [0, 2.11, 0], [0.43, 0, 2.51]]}, {"site": "Sn", "mean": 4.28, "tensor": [[4.39, 0, 0.91], [0, 4.62, 0], [-0.6, 0, 3.83]]}, {"site": "As", "mean": 3.61, "tensor": [[3.6, 0, -0.45], [0, 3.99, 0], [0.38, 0, 3.23]]}, {"site": "O1", "mean": -1.49, "tensor": [[-1.71, 0, -0.24], [0, -1.14, 0], [-0.56, 0, -1.63]]}, {"site": "O2", "mean": -1.67, "tensor": [[-2.28, 0, 0.72], [0, -1.16, 0], [0.57, 0, -1.57]]}, {"site": "O3", "mean": -1.87, "tensor": [[-1.48, -0.73, -0.14], [-0.74, -2.53, -0.34], [-0.15, -0.28, -1.6]]}], "infrared_active_frequencies_cm-1": [154, 168, 174, 188, 192, 261, 291, 338, 344, 365, 436, 458, 464, 524, 720, 792, 861, 956], "permittivity_that_each_adds": [0.55, 0.63, 0.25, 0.32, 0.23, 1.03, 0.3, 0.12, 0.07, 0.33, 0.3, 0.01, 0.23, 0.19, 0.39, 0.15, 0.11, 0.08], "other_optical_frequencies_cm-1": [137, 188, 207, 213, 325, 356, 365, 395, 422, 426, 550, 709, 766, 868, 965], "highest_polar_longitudinal_frequency_cm-1": 1004}, "ground_state": {"method": "r²SCAN", "program": "dft", "energy_above_hull_meV_per_atom": 31, "magnetic_order": "none"}, "notes_on_the_results": {"notes": ["Of the 5.29 that the ions add to the mean permittivity, 1.03 comes from the vibration at 261 cm⁻¹ (kinetic energy 74% O, 14% Sn and 13% Mg), 0.63 from that at 168 cm⁻¹ (70% O and 30% Mg) and 0.55 from that at 154 cm⁻¹ (44% O, 41% Sn and 13% Mg). The polar vibrations' mean frequency, weighted by what each adds and taken over inverse squares, is 234 cm⁻¹.", "The lowest optical vibration's kinetic energy is 59% As and 41% O, and the highest one's 82% O and 18% As.", "The structure's symmetry forbids piezoelectricity."]}, "run_times": {"this_property": ["r²SCAN DFPT Γ-point phonons, permittivity and Born charges with their ground state (12 atoms, 100 k-points, further k-points of its own for the field's response): 50 s on 16 vCPUs (Intel Xeon)."]}}